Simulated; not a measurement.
{"formula": "TiS2", "space_group": "I4/m", "property": "Bader charges", "method": {"name": "r²SCAN, with Bader's analysis of the density", "program": "our DFT code", "known_error": "In our tests on over 100 crystals, our DFT code's and VASP's mean charges of an element differed by 0.01 e in the median, and by about 0.3 e at most, in perchlorates, where our DFT code's match a calculation with all the electrons."}, "notes": ["A Bader charge is not an oxidation state: in a salt it's usually smaller, and in an alloy it also counts how the atoms share the space.", "Our own script averages the atoms' charges, and gives any maximum of the density on a bond between two like atoms of a non-metal or metalloid to those atoms."], "values": {"mean_charges_e": {"Ti": 1.86, "S": -0.93}, "mean_basin_volumes_Å3": {"Ti": 8.8, "S": 26.8}}, "structure": {"cell": {"a": 12.573, "c": 3.424}, "sites": [["Ti", "8h", 0.166, 0.3316, 0], ["S", "8h", 0.0385, 0.666, 0], ["S", "8h", 0.3043, 0.6472, 0]], "relaxed_in": "r²SCAN", "starting_structure": "a calculated one from the Open Quantum Materials Database"}, "ground_state": {"method": "r²SCAN", "program": "our DFT code", "energy_above_hull_meV_per_atom": 55, "magnetic_order": "none"}, "notes_on_the_results": {"notes": ["The basins leave out 8% of the cell, where the density is under 0.001 electrons per bohr³.", "The remaining notes are on the crystal's structure and ground state.", "The crystal lies 55 meV per atom above another structure of this formula, one from the Materials Project in space group P-3m1.", "At its size, the gap in r²SCAN is typically 20 to 40% too narrow, by our tests, and can be under half the real one."]}, "run_times": {"this_property": ["Our DFT code, r²SCAN single point with Bader charges (12 atoms, 135 k-points): 12 s on 4 vCPUs (AMD EPYC)."]}}